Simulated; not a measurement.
{"formula": "BaNi5Sb3", "space_group": "Cmcm", "property": "orbital make-up of the electronic states", "method": {"name": "r²SCAN, with Löwdin's projections of the states", "program": "our DFT code", "known_error": "In our tests on 61 crystals, our DFT code and VASP agreed within 0.05 eV on a centre and 1 point on a share nine times in ten, but another choice of orbitals often changes a share by 10 to 60% of itself, and typically moves a centre by 0.1 eV, or by 0.3 for an early metal's d and 0.7 for a metal's p."}, "notes": ["Our DFT code projects the states on free atoms' orbitals, made orthogonal by Löwdin's method, and our own script averages over energy, so counts and shares are approximate.", "A shell's centre is the mean energy of the middle 80% of its filled states, over all its element's atoms, and its marks are the means around their 10% and 90% points. Its count includes its share of the bonds, so a formally empty shell has one too.", "Energies are from the Fermi level, and states are counted down to −12 eV, or −17 for Ba 5p, Sb 5s and Sb 5p. A shell may have gaps between its marks, so its centre is a mean and needn't be a level. Weight in a distant band can pull a mark far out, and the centre too.", "Densities of states are of both spins, and are converged to about 5%, except beside narrow peaks and in dips. Those at the Fermi level are averaged over about 0.1 eV, so beside a steep edge they take in its tail.", "The rest of the states lies in shells that aren't named, such as most elements' outer s, or in no orbital, as between the atoms. Most metals' empty p shells aren't projected on, so their neighbours' counts and shares take in part of that weight.", "The empty d shell of Ba is projected on for the shares, and not for the counts.", "The d shell of Ba is wide enough to take in part of the neighbours' states, so its weight at the Fermi level can be too high.", "These states are calculated without spin–orbit coupling, which would split Ba 5p and Sb 5p."], "structure": {"cell": {"a": 4.066, "b": 12.865, "c": 12.598}, "sites": [["Ba", "4c", 0, 0.1806, 0.25], ["Ni", "4a", 0, 0, 0], ["Ni", "8f", 0, 0.1808, 0.5712], ["Ni", "8f", 0, 0.4609, 0.1443], ["Sb", "4c", 0, 0.9053, 0.25], ["Sb", "8f", 0, 0.3726, 0.5352]], "relaxed_in": "r²SCAN", "starting_structure": "a calculated one from the Alexandria database"}, "values": {"filled_shells": {"Ba 5p": {"electrons_per_atom": 6.0, "centre_eV": -13.62, "lower_mark_eV": -13.9, "upper_mark_eV": -12.5}, "Ni 3d": {"electrons_per_atom": 9.0, "centre_eV": -1.79, "lower_mark_eV": -3.4, "upper_mark_eV": -0.8}, "Sb 5s": {"electrons_per_atom": 1.6, "centre_eV": -10.24, "lower_mark_eV": -11.6, "upper_mark_eV": -6.2}, "Sb 5p": {"electrons_per_atom": 3.9, "centre_eV": -3.92, "lower_mark_eV": -6.1, "upper_mark_eV": -1.2}}, "states_at_the_fermi_level_per_eV_per_atom": 0.55, "mean_states_per_eV_per_atom_in_ranges_from_the_fermi_level": {"−1.5 to 0 eV": 1.57, "−0.3 to 0 eV": 0.68, "0 to 0.3 eV": 0.47, "0 to 1.5 eV": 0.43}, "shares_at_the_fermi_level_percent": {"Ni 3d": 64, "Sb 5p": 20, "Ba 5d": 7, "Sb 5s": 2, "the rest": 6}, "states_at_the_fermi_level_per_eV_per_atom_of_its_element": {"Ba 5d": 0.37, "Ni 3d": 0.63, "Sb 5s": 0.036, "Sb 5p": 0.33}}, "ground_state": {"method": "r²SCAN", "program": "our DFT code", "energy_above_hull_meV_per_atom": 12, "magnetic_order": "none"}, "notes_on_the_results": {"notes": ["Within 1.5 eV of the Fermi level the density of states, per eV and atom and averaged over about 0.1 eV, is highest (3.15) at −1.25 eV. It stays above half of that from −2.12 to −0.93 eV, which reaches beyond those 1.5 eV. Within 1.5 eV of the Fermi level it is lowest (0.23) at the upper end of that range."]}, "run_times": {"this_property": ["Our DFT code, r²SCAN single point with density of states, 2 runs (18 atoms, 243 k-points, 1,734-point k-mesh for the density of states): 2.3 to 3.4 min each on 16 vCPUs (Intel Xeon).", "Of these, the runs added for the analysis of the shells (methods run: r²SCAN) used 37 vCPU-minutes.", "Of these, the runs added for the analysis of the Fermi level (methods run: r²SCAN) used 55 vCPU-minutes.", "A calculation may also rest on runs that weren't added for it."]}}